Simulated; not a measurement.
{"formula": "Ba2PdO2F2", "space_group": "I4/mmm", "property": "phonon-limited electrical resistivity", "method": {"name": "An attempt at harmonic phonons and their coupling to each spin's electrons by linear response in PBEsol, without spin–orbit coupling", "program": "dft", "known_error": "It leaves out magnons and disorder of the spins, and in our tests it gave 0.24 to 0.79 times the measured resistivities of seven magnets that are ordered at 300 K, and Fe's current a polarisation of 21%, against 77% measured in a film (arXiv:2412.20531)."}, "notes": ["It's in PBEsol since we don't run r²SCAN's linear response on magnets.", "The remaining notes are on the crystal's structure and ground state.", "Without a U, r²SCAN can turn an insulating oxide or halide with moments into a metal.", "r²SCAN can give a metal moments that are too large, or that the real one lacks, and can choose the wrong order."], "structure": {"cell": {"a": 4.158, "c": 14.028}, "sites": [["Ba", "4e", 0, 0, 0.3653], ["Pd", "2a", 0, 0, 0], ["O", "4c", 0, 0.5, 0], ["F", "4d", 0, 0.5, 0.25]], "relaxed_in": "r²SCAN", "starting_structure": "a measured one from the Crystallography Open Database"}, "values": {"resistivity_300K_microohm_cm": null}, "ground_state": {"method": "r²SCAN", "program": "dft", "energy_above_hull_meV_per_atom": 66, "magnetic_order": "ferromagnetic", "kind_of_order_is_decided_in_this_method": false}, "notes_on_the_results": {"notes": ["No value is given. PBEsol loses its moments, so the response would be of another state than the ground state's. Either state may be the real one."]}, "run_times": {"this_property": ["PBEsol single point, 3 runs (7 atoms): from 7 s (72 k-points, spin-polarised) to 19 s (800 k-points, spin-polarised) on 4 vCPUs (AMD EPYC), summing to 37 s.", "PBEsol relaxation (7 atoms, 400 k-points, spin-polarised, 6 steps): 22 s on 4 vCPUs (AMD EPYC).", "Together these used 3.9 vCPU-minutes."]}}